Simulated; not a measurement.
{"step": "Ru(acac)3* → Ru(acac)2* + acac*", "covered_by": "acac*, 1 in the cell, or 0.6 a nm²", "abbreviations": {"acac": "acetylacetonate, C5H7O2"}, "face": "Ru(0001)", "about": "Part of a network of reactions for the thermal atomic layer deposition of Ru on itself. The slab was cut from the crystal at rev-vdW-DF2's lattice (a = 2.711, c = 4.276 Å), and is 6.4 Å thick, with its lowest 50% of atoms held. In rev-vdW-DF2's tests of this slab with Cl, CO and an adatom, a finer k-mesh than the energies' moved an energy of adsorption by up to 0.01 eV (0.5%), a wider cell (where the site was the same) by 0.01 eV (0.6%), and more held layers by 0.07 eV (3.3%), where the percentages are of those energies' mean size.", "method": "Plane-wave PAW DFT in our DFT code. rev-vdW-DF2 made the structures and vibrations, from starts that learned potentials proposed, and r²SCAN+rVV10, optB88-vdW and RPBE are single points on those structures. optB88-vdW is close kin to rev-vdW-DF2, so their agreement shows little. RPBE has no dispersion, so it binds large fragments too weakly, to the slab and to each other. A star marks what is adsorbed. Energies are electronic, with no zero-point energy unless they say so. PET-MAD ran with D3 dispersion. The slab is Ru100, with its lowest 50 atoms held, in a cell of 1.59 nm² by 27.5 Å, with a dipole correction. Its k-mesh is 2×2 shifted for structures and 3×3 shifted for energies, which are extrapolated from a Gaussian smearing of 0.2 eV. Each energy had a search for lower electronic states. rev-vdW-DF2's also tested for a magnet, and the other methods have spin only where it found one. In a bond or a structure the slab's atoms are marked (s) and the layer's (l), and z is from the slab's highest atom under the layer alone. Atoms count as bonded within 1.22 times the sum of their covalent radii plus 0.1 Å, and hollows of different stacking aren't told apart. Wavenumbers are with the slab held still, so by the reduced mass the stretch of a bond to one of its atoms is too low, by up to about half where that atom is much the lighter. The layer is held still too, so the stretch of a heavy atom's bond to one of its light atoms can be several times too low. The layer's copies are spectators, and whatever the equation names is added to them. Every structure has that same count, which stay whole on the slab but are arranged anew, and its energy is taken against the layer alone, as its own search arranged it, which needn't be the lowest way. What is added can squeeze the spectators into the rest of a small cell, which can cost more than on a wide face at this coverage. Only a metal atom that is added, bare or in a complex, may bond to spectators, and not if one of its ligands is their like. Any other bond to one counts as another species, and so as another step. Whether such a layer would form, or last at a process's temperature, isn't tested here. Each reactant and product is at its lowest found, in a cell of its own with the whole layer. But Ru(acac)3* was sought by landing the free molecule, so a lower form may lie behind a barrier. A path may pass through such a form, and the values still count from the given one.", "the_layer_alone_in_rev-vdW-DF2": {"copies_by_their_bonds": {"C to 1 Ru (×2); C to 2 Ru; O to 2 Ru (×2)": 1}}, "search": "The learned potential PET-MAD began 32 scans, tried tops in 48 further arrangements of the spectators, and refined the lowest. DFT tried 2 of its lowest paths, and a lower one may exist. Moves between sites, of the spectators too, are taken to be faster than the step.", "known_errors": ["Against 15 barriers of small molecules on Ru, Rh, Ir and NiAl, derived from measurements (three are those of functionals that match molecular beams, one of them RPBE), the mean absolute error was 0.41 eV (46% of the mean size) in rev-vdW-DF2, 0.50 (55%) in r²SCAN+rVV10, 0.35 (39%) in optB88-vdW and 0.16 (18%) in RPBE. On average rev-vdW-DF2 put the 7 from the gas 0.56 eV (77%) too low, the 5 splittings on the surface 0.29 eV (31%) too low and the 3 recombinations 0.28 eV (22%) too high. In rev-vdW-DF2, 29 differences between them of over 0.2 eV (0.87 on average) were 58% off, and 86% had the right sign. So rev-vdW-DF2 missed our pass mark (0.2 eV and 25%, with differences under 50% off and 85% right in sign). RPBE met it. Trends between faces are barely tested. No measured case had a halogen, a precursor or a large ligand, or was on Mo or a silicide.", "In all 26 whole reactions that were checked against tabulated enthalpies (of metal halides, carbonyls and RuO₄), all four methods put the way from the gaseous precursor to the film too far uphill, by a mean 1.6 to 1.9 eV a molecule (47% to 57% of the mean size). Their spread doesn't show this error, and how it's shared among the steps is unknown.", "That check is of clean faces. Among spectators only two values were checked, water's binding among O on Ru and CO's barrier to burning among O on Rh (with 0.44 of a layer, against the measured 0.5), and the mean absolute error was 0.18 eV (20% of the mean size) in rev-vdW-DF2, 0.33 (37%) in r²SCAN+rVV10, 0.18 (21%) in optB88-vdW and 0.27 (30%) in RPBE. These are too few for a pass.", "A lower arrangement may exist. A fragment that is no step's reactant has seldom had such a start.", "Of 161 random states and tops on covered faces, a search twice as long from another seed found one lower by over 0.1 eV for 29 (18%), by 1.12 eV at most, and only a higher one for 25. It found one for 1 of the 2 that had none.", "In 14 random cases with no spin in the narrower cells, VASP's r²SCAN+rVV10 gave the saddles' heights over their two ends within 0.008 eV of this program's on average (1.0% of their mean size), and 0.04 eV at worst."], "outcome": "The top is a saddle that was converged on DFT's forces, with a negative curvature along its mode. DFT relaxations from its two sides gave the structures before and after it. Those could stop at 0.05 eV/Å, so either may be a shelf and no true minimum. It's the highest point of a path of several stages, not all of which DFT followed. The reactants are still whole on both sides of this saddle, so it only changes how they're bound. A further search went on from there towards the products, and its top lies 0.92 eV lower in rev-vdW-DF2.", "top_above_the_reactants_eV": {"covered": {"rev-vdW-DF2": 1.13, "r²SCAN+rVV10": 1.16, "optB88-vdW": 0.97, "RPBE": 0.38, "range": "0.78 eV, 86% of their mean size (0.19 eV without RPBE)"}, "clean": {"rev-vdW-DF2": 0.41, "r²SCAN+rVV10": 0.45, "optB88-vdW": 0.37, "RPBE": 0.32}}, "top_above_the_free_molecule_eV": {"covered": {"rev-vdW-DF2": -2.05, "r²SCAN+rVV10": -2.54, "optB88-vdW": -2.26, "RPBE": 1.72, "range": "4.26 eV, 199% of their mean size (0.49 eV without RPBE)", "signs": "differ, but only by RPBE's"}, "clean": {"rev-vdW-DF2": -2.89, "r²SCAN+rVV10": -3.43, "optB88-vdW": -2.86, "RPBE": 1.33}}, "rise_of_the_top_from_the_clean_face_eV": {"rev-vdW-DF2": 0.84, "r²SCAN+rVV10": 0.89, "optB88-vdW": 0.6, "RPBE": 0.39, "range": "0.50 eV, 74% of their mean size (0.29 eV without RPBE)", "signs": "agree"}, "rates": {"about": "By transition-state theory, at kT/h over the highest in free energy of the top and the two sides, with no tunnelling, diffusion or count of equivalent paths. Where two fragments meet, a constant is per site, and is to be multiplied by both coverages. The adsorbate's atoms vibrate harmonically on a rigid slab, with imaginary modes and those under 50 cm⁻¹ raised to that, which understates the entropy of what is loosely bound. They leave out the layer's own vibrations and the entropy of its arrangements. The products apart have no energy here, so no rise to them is counted.", "°C": [200, 300, 400], "forward": {"rev-vdW-DF2_zero_point_change_to_the_top_eV": 0.0, "rev-vdW-DF2_prefactor_over_the_top_at_300_°C_per_s": "3.2e+12", "log10_rate_constant_per_s": {"rev-vdW-DF2": [0.4, 2.5, 4.1], "r²SCAN+rVV10": [0.1, 2.3, 3.8], "optB88-vdW": [2.1, 4.0, 5.3], "RPBE": [8.4, 9.1, 9.7], "range": [8.3, 6.8, 5.9], "range_without_RPBE": [2.0, 1.7, 1.5]}}, "from_the_gas": {"about": "Of an ideal gas that is trapped at every collision, and then either leaves or takes this step, on 15 sites a nm². It assumes a free way to where the path begins, which may be a ready hole in the layer, so the real chance may be orders of magnitude lower.", "collisions_per_site_and_s_at_10_Pa": [4000.0, 3700.0, 3400.0], "log10_chance_per_collision_if_the_way_in_is_free": {"rev-vdW-DF2": [0.0, 0.0, 0.0], "r²SCAN+rVV10": [0.0, 0.0, 0.0], "optB88-vdW": [0.0, 0.0, 0.0], "RPBE": [-28.4, -25.3, -23.0], "range": [28.4, 25.3, 23.0], "range_without_RPBE": [0.0, 0.0, 0.0]}}}, "in_rev-vdW-DF2": {"apart": {"Ru(acac)3*": "Ru to 1 Ru; C to 1 Ru (×5); O to 1 Ru (×3)"}, "along_the_path": {"before": {"eV_against_the_top_on_the_structures_mesh": -0.2, "parting_Ru1–O43_Å": 2.06, "bonded": "Ru to 1 Ru; C to 1 Ru (×5); O to 1 Ru (×3)"}, "top": {"eV_against_the_top_on_the_structures_mesh": 0.0, "parting_Ru1–O43_Å": 2.08, "bonded": "Ru to 1 Ru; C to 1 Ru (×5); O to 1 Ru (×3)"}, "after": {"eV_against_the_top_on_the_structures_mesh": -0.44, "parting_Ru1–O43_Å": 2.18, "bonded": "Ru to 3 Ru; C to 1 Ru (×6); O to 1 Ru (×2); O to 2 Ru"}}, "at_the_top": {"bonds_to_the_slab_Å": {"Ru1–Ru(s)": [2.83], "C6–Ru(s)": [2.15], "O7–Ru(s)": [2.02], "C8–Ru(s)": [2.29], "C34–Ru(s)": [2.2], "O35–Ru(s)": [2.07], "C36–Ru(s)": [2.32], "C38–Ru(s)": [2.23], "O43–Ru(s)": [2.13]}, "own_bonds_Å": {"C2–C6": 1.52, "Ru1–O7": 2.1, "C6–O7": 1.43, "C6–C8": 1.5, "C8–C10": 1.44, "C10–C11": 1.51, "Ru1–O15": 2.03, "C10–O15": 1.28, "C16–C20": 1.51, "Ru1–O21": 2.02, "C20–O21": 1.28, "C20–C22": 1.4, "C22–C24": 1.4, "C24–C25": 1.51, "Ru1–O29": 2.01, "C24–O29": 1.28, "C30–C34": 1.52, "C34–O35": 1.39, "C34–C36": 1.47, "C36–C38": 1.44, "C38–C39": 1.51, "Ru1–O43": 2.08, "C38–O43": 1.39}, "bader_charge_e": -1.35, "bader_charges_e": {"Ru1": 1.32, "C2": 0.03, "C6": 0.32, "O7": -0.95, "C8": -0.15, "C10": 0.75, "C11": 0.01, "O15": -1.09, "C16": 0.02, "C20": 0.74, "O21": -1.06, "C22": -0.05, "C24": 0.72, "C25": 0.02, "O29": -1.04, "C30": 0.03, "C34": 0.41, "O35": -0.98, "C36": -0.11, "C38": 0.43, "C39": 0.03, "O43": -1.02}, "work_function_eV": {"the_layer_alone": 4.77, "with_it": 3.5}, "wavenumbers_cm-1": "47i 38 53 55 71 77 85 92 103 113 129 147 150 162 170 176 184 189 195 200 213 224 229 235 247 253 265 267 273 279 291 298 310 319 368 381 395 410 415 430 443 454 507 511 531 554 561 566 594 601 632 638 661 671 757 760 765 795 803 847 888 928 932 937 942 977 985 995 1000 1001 1002 1008 1010 1014 1017 1046 1056 1122 1151 1177 1180 1182 1248 1264 1326 1332 1336 1342 1345 1347 1360 1384 1388 1395 1396 1398 1404 1412 1414 1415 1419 1421 1427 1428 1448 1452 1509 1522 2850 2898 2911 2913 2928 2941 2950 2968 2971 2979 2991 3001 3004 3005 3009 3015 3024 3027 3044 3050 3111", "to_the_nearest_spectators_Å": ["H26–C(l) 2.88"], "structure_Å": "Ru1 0.00 0.00 2.55; C2 2.24 3.25 2.95; H3 1.91 2.93 3.96; H4 2.35 4.35 2.95; H5 3.22 2.80 2.74; C6 1.22 2.84 1.90; O7 1.26 1.43 1.66; C8 -0.16 3.39 2.08; H9 -0.13 4.47 2.30; C10 -1.20 2.73 2.81; C11 -2.35 3.55 3.35; H12 -2.36 4.57 2.93; H13 -2.27 3.60 4.45; H14 -3.31 3.06 3.10; O15 -1.24 1.50 3.14; C16 -1.27 -2.36 5.95; H17 -1.34 -3.37 5.49; H18 -2.29 -1.95 5.99; H19 -0.88 -2.47 6.96; C20 -0.40 -1.48 5.10; O21 -0.89 -1.15 3.96; C22 0.86 -1.10 5.59; H23 1.16 -1.48 6.56; C24 1.72 -0.21 4.95; C25 3.06 0.15 5.56; H26 3.86 -0.30 4.95; H27 3.14 -0.21 6.59; H28 3.20 1.24 5.53; O29 1.50 0.38 3.83; C30 -3.04 -3.30 2.90; H31 -4.03 -3.02 2.51; H32 -2.90 -2.81 3.88; H33 -3.03 -4.40 3.03; C34 -1.97 -2.85 1.94; O35 -2.04 -1.48 1.67; C36 -0.63 -3.46 2.06; H37 -0.70 -4.46 2.50; C38 0.72 -2.97 2.05; C39 1.75 -3.76 2.84; H40 2.76 -3.59 2.42; H41 1.55 -4.84 2.82; H42 1.77 -3.40 3.88; O43 1.13 -1.64 1.96; Ru(s) 0.29 1.03 -0.07; Ru(s) 1.68 3.45 -0.11; Ru(s) -1.03 3.42 -0.04; Ru(s) -2.37 -3.61 -0.08; Ru(s) -1.09 -1.23 -0.16; Ru(s) 0.34 -3.66 -0.03; Ru(s) 1.66 -1.34 -0.08; C(l) 6.29 -0.99 3.58"}}, "notes": ["On the clean face, the reactants are still whole on both sides of the saddle, so it only changes how they're bound.", "In RPBE the reactant lies above the free molecule at this structure, so barriers and rates from that state mean little there."], "doubts": ["The barrier to getting through the layer from the gas has no estimate here, and may be what limits this step."], "run_times": ["a search for a fragment's layers with the learned potential PET-MAD (226 atoms): 8,138 s on 16 vCPUs (AMD EPYC).", "anneals by molecular dynamics, and relaxations with a learned potential, and not DFT (114 atoms): 124 s on one shared H100.", "relaxations with a learned potential, and not DFT (114 atoms): 2 s on one shared H100.", "rev-vdW-DF2 relaxation of a slab in our DFT code, 5 runs (114 atoms): 193 to 649 s each on 16 vCPUs (AMD EPYC).", "rev-vdW-DF2 single point on a slab in our DFT code, with a search for lower electronic states, 2 runs (114 atoms): 70 to 1,397 s each on 16 vCPUs (AMD EPYC, Intel Xeon).", "a search for a fragment's poses with the learned potential PET-MAD (143 atoms): 813 s on 16 vCPUs (AMD EPYC).", "a search for a step's saddles with the learned potential PET-MAD, 3 runs (143 to 157 atoms): 2,295 to 4,165 s each on 16 vCPUs (AMD EPYC).", "a search for a fragment's poses among spectators with the learned potential PET-MAD (157 atoms): 1,818 s on 16 vCPUs (Intel Xeon).", "rev-vdW-DF2 search for a saddle and its ends in our DFT code, with the learned potential PET-MAD choosing the steps, 2 runs (157 atoms): 2,427 to 11,889 s each on 16 vCPUs (AMD EPYC, Intel Xeon).", "r²SCAN+rVV10 single point on a slab in our DFT code, with a search for lower electronic states, 2 runs (114 to 157 atoms): 558 to 679 s each on 16 vCPUs (AMD EPYC).", "optB88-vdW single point on a slab in our DFT code, with a search for lower electronic states, 2 runs (114 to 157 atoms): 171 to 195 s each on 16 vCPUs (AMD EPYC).", "RPBE single point on a slab in our DFT code, with a search for lower electronic states, 2 runs (114 to 157 atoms): 132 to 135 s each on 16 vCPUs (AMD EPYC).", "a run of our DFT code that needed more memory (157 atoms): 468 s on 16 vCPUs (Intel Xeon).", "rev-vdW-DF2 single point on a slab in our DFT code, with a search for lower electronic states (157 atoms): 695 s on 32 vCPUs (Intel Xeon).", "rev-vdW-DF2 force constants of an adsorbate by finite differences in our DFT code, 8 runs (157 atoms): 1,526 to 3,224 s each on 16 vCPUs (AMD EPYC, Intel Xeon)."]}